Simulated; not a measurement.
{"material": "TiPt₈ on CdTe(001)", "family": "metallic compounds on III–V and II–VI semiconductors", "design": {"semiconductor": "CdTe", "face": "(001)", "contact": "TiPt8"}, "name": "TiPt₈ on CdTe(001)", "semiconductor": "CdTe", "semiconductor_face": "(001)", "contact": "TiPt8", "contact_structure": "relaxed from COD 1522696", "contact_space_group": "I4/mmm", "spin": "none, so any magnetic order is left out", "terminating_element": null, "segregated_element": null, "method": "Periodic cells of alternating semiconductor and contact, each with two interfaces and its own orientation of the contact, which takes the strain. The learned potential PET-MAD chose each cell's endings and arrangement. Our DFT code then relaxed all but the semiconductor's middle in r²SCAN (PAW, 480 eV). A barrier joins r²SCAN's Fermi level to the bulk's HSE06 band edges through the electrostatic potential in that middle, with spin–orbit coupling in the valence edge. It and the interface energy are means of the cell's two interfaces. The interface energy is against the bulk semiconductor and the strained contact, whose strain energy is the learned potential's, at the chemical potentials given, which are in the middle of any range that is left free, and against the pure element for any added atoms. That with no reservoir has each cell at the potentials that favour it least, of those that the two crystals allow. A relaxation has settled once its forces are under 0.12 eV/Å and the next step promises under 0.03 eV, or once they are under 0.35 eV/Å and two steps have gained under 0.03 eV.", "check_against_measurements": {"summary": "This method failed its comparison with measurements on such contacts. Against 47 published barriers of cleanly laid contacts on III–V crystals, nearly all pure metals and two on an antimony-covered face, it was 0.30 eV off (root mean square), and 0.19 eV too low on average. The difference between two contacts on one crystal was 0.22 eV off, which is worse than the 0.17 eV of predicting none, though the difference between two semiconductors under one metal did beat that. These compounds, the ordered alloys and interface energies are unchecked. So these values are this method's, and aren't known to be a real contact's.", "properties": {}}, "notes": ["with one cell, the barrier is that of the arrangement found, and another search could give a different one", "every interface is clean and at 0 K; the search lets the outer 3 to 4 Å of each crystal mix, which for a reactive metal can take up most or all of the contact, as that may be only 11 Å thick", "the search is short and can miss the lowest arrangement, and the barriers have no image lowering or band bending", "the k-mesh is shifted to leave out the zone's centre, so states at a band's very edge aren't sampled; a negative barrier means that the Fermi level lies in the band, and its size is rough", "VASP supplied the band edges' small steps from the k-mesh to the true extrema, and the spin–orbit shift", "the comparison with measurements above has no II–VI crystal; in a separate one, electron barriers on ZnS, ZnTe and CdTe were nearly 0.4 eV too low"], "electron_barrier_eV": 0.58, "hole_barrier_eV": 0.66, "hse06_band_gap_eV": 1.24, "interface_energy_J_per_m2": 0.92, "interface_energy_with_no_reservoir_J_per_m2": 1.23, "values_are": "means over the cells", "cells_without_a_result": 0, "barrier_standard_error_eV": 0.14, "barrier_standard_error_is": "from the 0.14 eV by which such a contact's cells usually scatter", "chemical_potentials_against_the_elements_eV": {"Cd": -0.57, "Te": -0.57, "Ti": -2.2, "Pt": -0.28}, "cells": [{"contact_face": "(211)", "contact_strains_percent": [6.2, 0.4], "area_angstrom2": 107.6, "formula": "Cd36Pt73Te40Ti10", "electron_barrier_eV": 0.58, "hole_barrier_eV": 0.66, "interface_energy_J_per_m2": 0.92, "depth_of_the_deepest_atom_whose_bonding_differs_from_the_bulks_angstrom": 3.4, "k_mesh": [4, 2, 1], "largest_force_eV_per_angstrom": 0.032, "relaxation_settled": true, "thickest_mixed_layer_angstrom": 0.7, "contact_atoms": 83, "contact_atoms_over_3.6_angstrom_from_the_semiconductors": 48, "structure_from_the_learned_potential": {"lattice_angstrom": [[4.639, 4.639, 0.0], [-13.917, 9.278, 0.0], [3.023, -1.264, 36.23]], "species": ["Pt", "Pt", "Pt", "Pt", "Pt", "Pt", "Pt", "Pt", "Pt", "Pt", "Pt", "Pt", "Ti", "Ti", "Pt", "Pt", "Pt", "Pt", "Pt", "Pt", "Pt", "Pt", "Cd", "Te", "Te", "Te", "Pt", "Cd", "Te", "Te", "Cd", "Cd", "Cd", "Cd", "Te", "Te", "Te", "Te", "Te", "Cd", "Cd", "Cd", "Cd", "Cd", "Te", "Te", "Te", "Te", "Te", "Cd", "Cd", "Cd", "Cd", "Cd", "Te", "Te", "Te", "Te", "Te", "Cd", "Cd", "Cd", "Cd", "Cd", "Te", "Te", "Te", "Te", "Te", "Cd", "Cd", "Cd", "Cd", "Cd", "Te", "Te", "Te", "Te", "Te", "Cd", "Cd", "Cd", "Cd", "Cd", "Te", "Te", "Te", "Te", "Te", "Cd", "Cd", "Cd", "Cd", "Te", "Te", "Cd", "Te", "Te", "Te", "Pt", "Pt", "Pt", "Pt", "Ti", "Ti", "Pt", "Pt", "Pt", "Pt", "Pt", "Pt", "Pt", "Pt", "Pt", "Pt", "Pt", "Pt", "Pt", "Pt", "Pt", "Ti", "Ti", "Pt", "Pt", "Pt", "Pt", "Pt", "Pt", "Pt", "Pt", "Pt", "Pt", "Pt", "Pt", "Pt", "Pt", "Pt", "Ti", "Ti", "Pt", "Pt", "Pt", "Pt", "Pt", "Pt", "Pt", "Pt", "Pt", "Pt", "Pt", "Pt", "Pt", "Pt", "Pt", "Pt", "Ti", "Ti", "Pt", "Pt"], "cartesian_positions_angstrom": [[-4.37, 9.406, -15.177], [-1.278, 4.746, -15.046], [0.38, 2.469, -15.027], [-2.771, 7.093, -15.091], [-10.472, 7.114, -15.081], [-11.935, 9.428, -14.987], [-7.644, 7.195, -14.297], [-9.079, 9.558, -14.259], [1.552, 4.856, -14.029], [-10.579, 11.854, -14.126], [-6.122, 4.864, -14.14], [0.071, 7.28, -14.084], [-7.984, 11.87, -13.536], [-3.365, 5.119, -13.417], [-1.976, 2.853, -13.249], [-6.426, 9.688, -13.358], [-4.997, 7.302, -13.274], [0.043, 0.21, -13.071], [-0.727, 5.194, -12.415], [-3.862, 9.699, -12.481], [0.52, 2.779, -12.277], [-2.399, 7.418, -12.386], [-9.39, 7.615, -12.291], [2.561, 5.449, -11.674], [-11.104, 11.158, -11.68], [-6.224, 5.781, -11.542], [-11.703, 8.665, -11.491], [-4.503, 3.062, -11.233], [-7.39, 10.615, -11.083], [-2.685, 5.457, -10.67], [-4.694, 9.223, -9.998], [-9.044, 13.789, -9.77], [0.108, 4.3, -9.908], [-9.697, 9.099, -9.622], [0.066, 6.828, -8.407], [-4.659, 6.962, -8.305], [-0.03, 2.156, -8.134], [-9.207, 6.811, -8.111], [-9.347, 11.512, -8.072], [-6.926, 11.579, -6.538], [-2.311, 6.99, -6.691], [-6.834, 6.968, -6.54], [2.256, 2.331, -6.478], [-2.434, 2.335, -6.564], [-11.598, 9.278, -4.92], [-2.32, 9.278, -4.92], [-6.959, 9.278, -4.92], [2.32, 4.639, -4.92], [-2.32, 4.639, -4.92], [-4.639, 9.278, -3.28], [0.0, 4.639, -3.28], [-4.639, 4.639, -3.28], [-9.278, 9.278, -3.28], [0.0, 0.0, -3.28], [-9.278, 6.959, -1.64], [0.0, 6.959, -1.64], [-4.639, 6.959, -1.64], [-9.278, 11.598, -1.64], [0.0, 2.32, -1.64], [-2.32, 6.959, 0.0], [2.32, 2.32, 0.0], [-2.32, 2.32, 0.0], [-6.959, 6.959, 0.0], [-6.959, 11.598, 0.0], [-2.32, 9.278, 1.64], [2.32, 4.639, 1.64], [-2.32, 4.639, 1.64], [-6.959, 9.278, 1.64], [-11.598, 9.278, 1.64], [0.0, 4.639, 3.28], [-9.278, 9.278, 3.28], [0.0, 0.0, 3.28], [-4.639, 4.639, 3.28], [-4.639, 9.278, 3.28], [0.0, 6.959, 4.92], [-9.278, 11.598, 4.92], [0.0, 2.32, 4.92], [-4.639, 6.959, 4.92], [-9.278, 6.959, 4.92], [2.299, 2.358, 6.542], [-6.959, 6.85, 6.614], [-6.925, 11.725, 6.528], [-2.314, 2.218, 6.52], [-2.324, 7.022, 6.621], [-2.618, 4.574, 8.015], [-7.019, 9.35, 8.071], [2.54, 4.593, 8.24], [-11.273, 9.341, 8.25], [-2.664, 9.285, 8.396], [-0.084, 4.655, 8.963], [-8.924, 10.061, 10.024], [-5.297, 9.174, 10.252], [-12.965, 8.85, 10.347], [-3.964, 6.426, 10.606], [-0.655, 2.203, 10.739], [-2.268, 9.036, 11.24], [-0.284, 6.487, 11.45], [-11.32, 11.418, 11.651], [-8.763, 7.27, 11.547], [-8.812, 11.713, 12.237], [-7.281, 9.372, 12.29], [-2.602, 2.326, 12.428], [-4.41, 4.563, 12.313], [3.578, 4.745, 12.661], [-5.833, 7.058, 12.557], [-4.658, 9.4, 13.076], [-12.355, 9.461, 13.24], [-6.18, 11.799, 13.211], [-3.204, 7.068, 13.142], [-1.488, 4.879, 13.213], [0.006, 2.525, 13.306], [-6.56, 4.945, 14.021], [1.376, 4.948, 14.154], [-9.5, 9.594, 14.155], [-0.21, 7.219, 14.152], [-7.967, 7.321, 14.125], [-11.041, 11.943, 14.217], [-5.295, 7.413, 14.974], [-0.6, 0.46, 15.094], [-8.256, 11.993, 15.021], [-6.773, 9.729, 14.978], [-2.122, 2.732, 15.053], [-3.646, 4.968, 14.991], [-4.068, 9.8, 15.811], [0.609, 2.856, 15.927], [-10.27, 7.469, 15.903], [-0.996, 5.11, 15.889], [-2.486, 7.427, 15.792], [-11.715, 9.787, 15.972], [-7.419, 7.635, 16.732], [1.888, 5.292, 16.816], [-8.874, 9.978, 16.776], [-4.248, 2.979, 16.752], [-5.847, 5.254, 16.718], [-10.44, 12.237, 16.878], [-6.232, 10.055, 17.562], [-1.59, 3.084, 17.613], [-7.695, 12.359, 17.714], [-3.095, 5.375, 17.596], [-4.563, 7.681, 17.647], [0.094, 0.712, 17.792], [-9.593, 7.843, 18.51], [-0.324, 5.49, 18.481], [-11.166, 10.113, 18.607], [-1.922, 7.765, 18.433], [-8.019, 5.469, 18.464], [1.246, 3.141, 18.57], [-8.311, 10.296, 19.427], [-3.703, 3.312, 19.395], [-9.782, 12.613, 19.526], [-5.191, 5.629, 19.314], [-6.764, 7.932, 19.363], [2.512, 5.596, 19.46], [-11.758, 8.105, 20.379], [-2.512, 5.74, 20.176], [0.618, 1.058, 20.383], [-4.019, 8.023, 20.23], [-5.47, 10.355, 20.222], [-0.9, 3.346, 20.325]]}, "structure_relaxed_in_r2scan": {"lattice_angstrom": [[4.639, 4.639, 0.0], [-13.917, 9.278, 0.0], [3.039, -1.234, 36.205]], "species": ["Pt", "Pt", "Pt", "Pt", "Pt", "Pt", "Pt", "Pt", "Pt", "Pt", "Pt", "Pt", "Ti", "Ti", "Pt", "Pt", "Pt", "Pt", "Pt", "Pt", "Pt", "Pt", "Cd", "Te", "Te", "Te", "Pt", "Cd", "Te", "Te", "Cd", "Cd", "Cd", "Cd", "Te", "Te", "Te", "Te", "Te", "Cd", "Cd", "Cd", "Cd", "Cd", "Te", "Te", "Te", "Te", "Te", "Cd", "Cd", "Cd", "Cd", "Cd", "Te", "Te", "Te", "Te", "Te", "Cd", "Cd", "Cd", "Cd", "Cd", "Te", "Te", "Te", "Te", "Te", "Cd", "Cd", "Cd", "Cd", "Cd", "Te", "Te", "Te", "Te", "Te", "Cd", "Cd", "Cd", "Cd", "Cd", "Te", "Te", "Te", "Te", "Te", "Cd", "Cd", "Cd", "Cd", "Te", "Te", "Cd", "Te", "Te", "Te", "Pt", "Pt", "Pt", "Pt", "Ti", "Ti", "Pt", "Pt", "Pt", "Pt", "Pt", "Pt", "Pt", "Pt", "Pt", "Pt", "Pt", "Pt", "Pt", "Pt", "Pt", "Ti", "Ti", "Pt", "Pt", "Pt", "Pt", "Pt", "Pt", "Pt", "Pt", "Pt", "Pt", "Pt", "Pt", "Pt", "Pt", "Pt", "Ti", "Ti", "Pt", "Pt", "Pt", "Pt", "Pt", "Pt", "Pt", "Pt", "Pt", "Pt", "Pt", "Pt", "Pt", "Pt", "Pt", "Pt", "Ti", "Ti", "Pt", "Pt"], "cartesian_positions_angstrom": [[-4.417, 9.36, -15.199], [-1.274, 4.718, -15.055], [0.374, 2.434, -15.024], [-2.8, 7.051, -15.094], [-10.472, 7.105, -15.073], [-11.954, 9.4, -14.965], [-7.656, 7.142, -14.332], [-9.074, 9.503, -14.241], [1.564, 4.8, -14.01], [-10.581, 11.782, -14.118], [-6.121, 4.833, -14.161], [0.068, 7.23, -14.104], [-8.005, 11.833, -13.553], [-3.357, 5.083, -13.464], [-1.975, 2.814, -13.312], [-6.421, 9.683, -13.362], [-5.039, 7.258, -13.319], [0.013, 0.166, -13.077], [-0.693, 5.145, -12.424], [-3.872, 9.611, -12.527], [0.49, 2.713, -12.271], [-2.374, 7.382, -12.431], [-9.373, 7.541, -12.297], [2.568, 5.484, -11.635], [-11.096, 11.224, -11.638], [-6.258, 5.752, -11.548], [-11.657, 8.727, -11.577], [-4.504, 3.042, -11.246], [-7.349, 10.633, -11.076], [-2.678, 5.426, -10.709], [-4.675, 9.237, -9.993], [-9.008, 13.763, -9.818], [0.075, 4.279, -9.896], [-9.757, 9.152, -9.615], [0.068, 6.828, -8.399], [-4.653, 6.99, -8.289], [-0.012, 2.128, -8.136], [-9.186, 6.858, -8.128], [-9.331, 11.542, -8.052], [-6.896, 11.579, -6.538], [-2.317, 6.993, -6.68], [-6.826, 6.975, -6.531], [2.261, 2.336, -6.474], [-2.42, 2.336, -6.57], [-11.598, 9.278, -4.92], [-2.32, 9.278, -4.92], [-6.959, 9.278, -4.92], [2.32, 4.639, -4.92], [-2.32, 4.639, -4.92], [-4.639, 9.278, -3.28], [0.0, 4.639, -3.28], [-4.639, 4.639, -3.28], [-9.278, 9.278, -3.28], [0.0, 0.0, -3.28], [-9.278, 6.959, -1.64], [0.0, 6.959, -1.64], [-4.639, 6.959, -1.64], [-9.278, 11.598, -1.64], [0.0, 2.32, -1.64], [-2.32, 6.959, 0.0], [2.32, 2.32, 0.0], [-2.32, 2.32, 0.0], [-6.959, 6.959, 0.0], [-6.959, 11.598, 0.0], [-2.32, 9.278, 1.64], [2.32, 4.639, 1.64], [-2.32, 4.639, 1.64], [-6.959, 9.278, 1.64], [-11.598, 9.278, 1.64], [0.0, 4.639, 3.28], [-9.278, 9.278, 3.28], [0.0, 0.0, 3.28], [-4.639, 4.639, 3.28], [-4.639, 9.278, 3.28], [0.0, 6.959, 4.92], [-9.278, 11.598, 4.92], [0.0, 2.32, 4.92], [-4.639, 6.959, 4.92], [-9.278, 6.959, 4.92], [2.292, 2.356, 6.547], [-6.955, 6.855, 6.626], [-6.93, 11.722, 6.526], [-2.317, 2.225, 6.51], [-2.32, 6.984, 6.62], [-2.614, 4.558, 8.033], [-7.024, 9.368, 8.094], [2.557, 4.602, 8.209], [-11.247, 9.335, 8.255], [-2.657, 9.264, 8.364], [-0.059, 4.612, 8.917], [-8.928, 10.099, 10.061], [-5.368, 9.2, 10.318], [-12.742, 8.88, 10.501], [-4.024, 6.465, 10.603], [-0.676, 2.15, 10.747], [-2.284, 9.045, 11.199], [-0.263, 6.534, 11.471], [-11.27, 11.619, 11.598], [-8.646, 7.241, 11.516], [-8.765, 11.72, 12.316], [-7.301, 9.415, 12.345], [-2.598, 2.367, 12.471], [-4.434, 4.571, 12.311], [3.583, 4.765, 12.673], [-5.877, 7.063, 12.559], [-4.689, 9.429, 13.1], [-12.324, 9.505, 13.283], [-6.146, 11.85, 13.223], [-3.236, 7.099, 13.11], [-1.49, 4.947, 13.218], [-0.004, 2.536, 13.316], [-6.609, 4.938, 14.018], [1.361, 4.933, 14.142], [-9.526, 9.6, 14.19], [-0.22, 7.242, 14.172], [-8.014, 7.323, 14.145], [-11.048, 11.926, 14.23], [-5.328, 7.402, 14.942], [-0.608, 0.454, 15.08], [-8.239, 11.988, 15.059], [-6.768, 9.72, 14.994], [-2.122, 2.748, 15.077], [-3.647, 4.959, 14.998], [-4.088, 9.775, 15.82], [0.607, 2.85, 15.926], [-10.264, 7.485, 15.938], [-0.984, 5.116, 15.882], [-2.513, 7.41, 15.762], [-11.729, 9.792, 15.989], [-7.412, 7.625, 16.735], [1.892, 5.277, 16.81], [-8.838, 9.99, 16.803], [-4.233, 2.98, 16.759], [-5.85, 5.246, 16.683], [-10.422, 12.232, 16.872], [-6.207, 10.05, 17.564], [-1.586, 3.091, 17.602], [-7.672, 12.362, 17.73], [-3.101, 5.367, 17.574], [-4.575, 7.659, 17.621], [0.071, 0.72, 17.772], [-9.587, 7.865, 18.527], [-0.329, 5.479, 18.47], [-11.157, 10.113, 18.596], [-1.934, 7.745, 18.388], [-8.031, 5.462, 18.447], [1.244, 3.124, 18.545], [-8.263, 10.3, 19.433], [-3.709, 3.293, 19.384], [-9.755, 12.612, 19.509], [-5.219, 5.61, 19.272], [-6.761, 7.927, 19.349], [2.512, 5.584, 19.438], [-11.744, 8.12, 20.371], [-2.52, 5.717, 20.119], [0.622, 1.039, 20.335], [-4.018, 8.004, 20.206], [-5.46, 10.342, 20.217], [-0.903, 3.323, 20.306]]}}], "notes_on_the_results": {"notes": ["the search could add or remove atoms at the chemical potentials given, as if from a reservoir, and the interface energy includes what that gained; had the two crystals been their only source, with pure elements left over, the same cells would give 1.23 J/m², or less if those elements reacted in turn", "the calculated gap is 0.2 to 0.4 eV narrower than the measured one"]}, "run_times": ["structure search with the learned potential PET-MAD (159 atoms): 591 s on 16 vCPUs (Intel Xeon).", "r²SCAN relaxation in our DFT code (159 atoms): 551 s on 16 vCPUs (AMD EPYC).", "r²SCAN single point in our DFT code (159 atoms): 645 s on 60 vCPUs (AMD EPYC)."]}